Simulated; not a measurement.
{"subject": "Diffusion of one Co adatom on two layers of pseudomorphic Ni on Cu(100)", "series": ["Adatoms on two layers of pseudomorphic Ni on Cu(100), in which the adatom changes", "Co adatoms on Cu(100), with a pseudomorphic cap beneath them, in which the cap changes"], "substrate": "The cell has Cu₆₄Ni₃₂ and one adatom, in 10.08 × 10.08 Å at 90°, and is 24.4 Å high. It was cut from the fcc crystal (a = 3.564 Å in PBEsol), with close-packed rows along x, and its lowest 32 atoms are held. The added element's arrangement is a chosen model, begun on the sites that continue the metal's own stacking, and wasn't compared with others, such as mixed, clustered or misfitted ones. In PBEsol the slab's moments of over 0.3 μB are all parallel. The clean slab was relaxed in each semilocal method, also from one random shake, which found nothing lower by over 0.02 eV. No other reconstruction was tried, whatever the real face does.", "method": {"PBEsol": "Plane-wave PAW in the DFT code, with a cutoff of 420 eV (the middle of a smooth one), 3 × 3 k-points centred on Γ, Gaussian smearing of 0.15 eV extrapolated to zero, and a dipole correction. Spin is collinear, with a free moment. Each site and saddle is converged to 0.03 eV/Å on DFT's own forces, and each saddle's DFT curvature along its path is negative or nearly zero, unless a doubt says otherwise. Forces had an SCF tolerance of 1e-6 eV an atom, which is looser than the default. Each energy had the default, and the program's search for lower electronic states. In a magnetic slab that search keeps the order of the slab's moments.", "r²SCAN+rVV10": "Converged in the same way at its own lattice constant (-0.1%), with a cutoff of 510 eV. Its points began at PBEsol's, and it had no search of its own for other sites or paths.", "RPBE": "Converged in the same way at its own lattice constant (+3.1%), with a cutoff of 420 eV. Its points began at PBEsol's, and it had no search of its own for other sites or paths.", "search": "The learned potential PET-OMat-S v1.0.0, corrected to this case's 13 PBEsol points, proposed the structures. From 5 unlike places it found 1 site and traced 1 path between sites, and 2 exchanges with one surface atom, of which DFT followed the lowest if it came within about 0.6 eV of the hops. Every energy here is DFT's, but which sites a saddle joins, and the stability of each point in other directions, rest on that corrected potential.", "left_out": "The energies have no zero-point or thermal part, and no spin–orbit coupling. The cell is neutral, and the surface has no defects but those named."}, "known_errors": ["No measurement on a strained, capped, alloyed or partly covered metal was compared. Against 87 measured barriers on flat faces, mostly of metals, r²SCAN+rVV10's median error is 26% (0.08 eV), more often too high than too low, which misses our mark of 20%. Between cases that share an adatom or a substrate and differ by over 0.1 eV, it has the right order in 169 of 186 pairs, with a mean error of 47% of the mean difference. The measurements have errors too, and those of different laboratories sometimes differ severalfold. On the 67 that all three have, the median errors are 25% in r²SCAN+rVV10, 26% in PBEsol and 19% in RPBE.", "Against 26 measured adsorption energies of metal atoms, nearly all on metals, r²SCAN+rVV10's median error is 26% (0.53 eV; always guessing the measured median gives 15%), and it binds too strongly in 21. That misses our mark of 10%.", "A harder search from other starts, begun on another potential, was made for 24 random cases of this sort. It changed none of 31 barriers by over 0.03 eV, and 2 more had a value in only one of the searches. Rearranged structures are only met by chance, and it met one over 0.1 eV below the usual search's lowest in 1 of those cases. In one its lowest site was 1.6 eV (20%) higher.", "In 15 random cases on flat metals, two more layers with a finer k-mesh and more vacuum changed barriers by a mean of 0.01 eV (2% of their mean size) and at most 0.03 eV, and adsorption energies by a mean of 0.04 eV (1% or less of their mean size) and at most 0.14 eV. In 1 case the larger cell gave no barrier. In one more the two cells' lowest sites were unlike structures, 2.8 eV apart.", "In 11 random cases on flat metals, a wider cell changed barriers by a mean of 0.01 eV (3% of their mean size) and at most 0.07 eV, and adsorption energies by a mean of 0.04 eV (1% of their mean size) and at most 0.11 eV. In one more the two cells' lowest sites were unlike structures, 1.1 eV apart."], "meanings": "An adsorption energy is from the clean slab and the free atom, and is negative where the atom binds. A barrier for hopping is the highest saddle on the lowest route that was found from the adatom's lowest site to a copy of it, less that site's energy. A structure counts as rearranged, and not as a site, if an atom of the slab has left its place, or if the adatom lies over 2 Å below where it would touch the slab from above (by covalent radii). In an exchange the adatom takes a surface atom's place, and that atom becomes the adatom. Its barrier also counts from the lowest site.", "energies_eV": {"barrier for hopping, in the easiest direction": {"PBEsol": 0.868, "r²SCAN+rVV10": 0.773, "RPBE": 0.742}, "barrier for exchange with a surface atom": {"PBEsol": 0.685, "r²SCAN+rVV10": 0.963, "RPBE": 0.61}, "adsorption energy": {"PBEsol": -4.873, "r²SCAN+rVV10": -4.27, "RPBE": -3.585}}, "agreement_between_methods": ["The barrier for hopping spans 0.126 eV among these 3 methods, or 16% of their mean size.", "The adsorption energy spans 1.288 eV among these 3 methods, or 30% of their mean size.", "Of the easiest hop and exchange, the easiest hop is lower in r²SCAN+rVV10, while exchange is lower in PBEsol and RPBE.", "They agree on the sign of each energy that more than one of them gives."], "rates_per_second": {"about": "At 25, 100, 250 and 400 °C, for crossing one copy of that saddle from the site that its barrier counts from, by transition-state theory with no tunnelling or recrossing. Every method takes PBEsol's prefactors, which treat the adatom alone, on a held slab, as a quantum harmonic oscillator. The prefactors haven't been checked against measurements, and an error of 0.1 eV in a barrier changes a rate 49-fold at 25 °C and 5.6-fold at 400 °C.", "hopping, in the easiest direction": {"prefactor": "3.7e12, 3.7e12, 3.7e12, 3.7e12 (from vibrations of 4.8, 4.8 and 6.0 THz at the site, and 5.6 and 6.8 THz across the saddle)", "PBEsol": "7.8e-3, 6.9e0, 1.6e4, 1.2e6", "r²SCAN+rVV10": "3.1e-1, 1.3e2, 1.3e5, 6.0e6", "RPBE": "1.1e0, 3.5e2, 2.6e5, 1.0e7", "fastest_over_slowest": "1.3e2, 50, 16, 8.8"}, "exchange with a surface atom": {"prefactor": "3.7e12, 3.7e12, 3.7e12, 3.7e12 (assumed to be that for hopping in the easiest direction, so these rates may be tenfold off or more)", "PBEsol": "9.7e0, 2.1e3, 9.2e5, 2.7e7", "r²SCAN+rVV10": "1.9e-4, 3.6e-1, 1.9e3, 2.3e5", "RPBE": "1.8e2, 2.1e4, 4.9e6, 9.9e7", "fastest_over_slowest": "9.3e5, 5.9e4, 2.5e3, 4.4e2"}}, "routes_in_PBEsol": {"barrier for hopping, in the easiest direction": "Routes of this height span the whole plane. On the corrected potential one of them has 1 move, of 2.5 Å, and advances by (0.0, 2.5) Å.", "barrier for exchange with a surface atom": "On the corrected potential the Ni atom that is pushed out ends 3.5 Å from where the adatom was."}, "sites_and_saddles_in_PBEsol": {"lowest site": {"place": "a fourfold hollow", "nearest_neighbours_A": "3 Ni at 2.26, 1 Ni at 2.27", "height_over_the_clean_slab's_outermost_atom_A": 1.36, "most_displaced_atom_of_the_slab": "Ni, by 0.08 Å", "adatom's_Bader_charge_e": 0.14, "adatom's_Hirshfeld_moment_muB_along_the_top_layer's": 2.13, "change_in_the_work_function_eV": -0.27, "atoms_around_the_adatom_A": "Co 0.00 0.00 0.00; Ni -1.29 -1.30 -1.32; Ni -1.29 1.31 -1.32; Ni 1.31 -1.30 -1.32; Ni 1.31 1.30 -1.31; Ni 0.01 0.00 -2.91; Ni -2.52 0.00 -2.95; Ni 0.01 -2.52 -2.95; Ni 0.01 2.53 -2.95; Ni 2.53 0.00 -2.95"}, "saddle of the hop": {"energy_over_the_lowest_site_eV": 0.868, "place": "a bridge", "nearest_neighbours_A": "2 Ni at 2.13", "height_over_the_clean_slab's_outermost_atom_A": 1.53, "most_displaced_atom_of_the_slab": "Ni, by 0.17 Å", "adatom's_Bader_charge_e": 0.19, "adatom's_Hirshfeld_moment_muB_along_the_top_layer's": 2.15, "change_in_the_work_function_eV": -0.36, "adatom's_rough_share_of_the_motion_along_the_path": 0.94, "atoms_around_the_adatom_A": "Co 0.00 0.00 0.00; Ni -1.42 0.00 -1.58; Ni 1.42 0.00 -1.58; Ni 1.26 2.47 -1.48; Ni 1.26 -2.47 -1.48; Ni -1.26 -2.47 -1.48; Ni -1.26 2.47 -1.48; Ni 0.00 1.26 -3.09; Ni 0.00 -1.26 -3.10; Ni 3.81 0.00 -1.57; Ni -3.81 0.00 -1.57"}, "saddle of the exchange": {"energy_over_the_lowest_site_eV": 0.685, "nearest_neighbours_A": "1 Ni at 2.13, 2 Ni at 2.19, 1 Ni at 2.30, 1 Ni at 2.54", "height_over_the_clean_slab's_outermost_atom_A": 0.6, "most_displaced_atom_of_the_slab": "Ni, by 1.22 Å, with its neighbours 1 Co at 2.13, 2 Ni at 2.22, 1 Ni at 2.33 Å", "adatom's_Bader_charge_e": 0.11, "adatom's_Hirshfeld_moment_muB_along_the_top_layer's": 1.89, "change_in_the_work_function_eV": 0.03, "adatom's_rough_share_of_the_motion_along_the_path": 0.47, "atoms_around_the_adatom_A": "Co 0.00 0.00 0.00; Ni -1.51 -1.51 0.02; Ni -0.81 1.95 -0.56; Ni 1.95 -0.81 -0.56; Ni 0.51 0.51 -2.18; Ni 1.75 1.75 -0.56; Ni -1.95 0.41 -2.01; Ni 0.41 -1.95 -2.01; Ni -0.74 -3.50 -0.56; Ni -3.50 -0.74 -0.56; Ni -2.06 -2.06 -2.17; Ni 0.52 3.02 -2.22; Ni 3.02 0.52 -2.22; Ni -3.31 1.76 -0.61; Ni 1.76 -3.31 -0.61; Cu -0.77 -0.77 -3.89"}, "end of the exchange": {"nearest_neighbours_A": "1 Ni at 2.27, 4 Ni at 2.39, 2 Ni at 2.48, 2 Ni at 2.58", "height_over_the_clean_slab's_outermost_atom_A": 0.01, "most_displaced_atom_of_the_slab": "Ni, by 2.25 Å, with its neighbours 1 Co at 2.27, 1 Ni at 2.31, 1 Ni at 2.32, 1 Ni at 2.34 Å", "place": "in the place of the atom that it pushed out", "adatom's_Bader_charge_e": 0.15, "adatom's_Hirshfeld_moment_muB_along_the_top_layer's": 1.87, "change_in_the_work_function_eV": -0.22, "atoms_around_the_adatom_A": "Co 0.00 0.00 0.00; Ni -1.24 -1.24 1.43; Ni -1.28 -1.28 -1.56; Ni 1.25 1.25 -1.61; Ni -1.28 1.24 -1.60; Ni 1.24 -1.28 -1.60; Ni 2.48 -0.02 -0.01; Ni -0.02 2.48 -0.01; Ni 0.01 -2.58 0.02; Ni -2.58 0.01 0.02; Cu -0.03 -0.03 -3.34; Ni 2.50 2.50 -0.01; Ni 2.50 -2.55 -0.01; Ni -2.55 2.50 -0.01; Ni -2.56 -2.56 0.02; Cu -0.02 2.50 -3.35; Cu 2.50 -0.02 -3.35; Cu -0.03 -2.54 -3.33; Cu -2.54 -0.03 -3.33"}}, "clean_surface": {"work_function_eV": {"PBEsol": 5.04, "r²SCAN+rVV10": 5.03, "RPBE": 4.69}, "top_layer's_d_band_centre_from_the_Fermi_level_eV": {"PBEsol": {"Ni": -1.41}}, "largest_Hirshfeld_moment_of_an_atom_muB": {"PBEsol": 0.72, "r²SCAN+rVV10": 0.82, "RPBE": 0.75}}, "free_atom": {"moment_muB": {"PBEsol": 3.0, "r²SCAN+rVV10": 3.0, "RPBE": 3.0}}, "run_times": ["r²SCAN+rVV10 relaxation of a bulk metal in the DFT code (1 atoms): 8 s on 8 vCPUs (AMD EPYC).", "r²SCAN+rVV10 relaxation of a clean slab (96 atoms): 787 s on 16 vCPUs (AMD EPYC).", "PBEsol relaxation of a bulk metal in the DFT code (1 atoms): 7 s on 8 vCPUs (AMD EPYC).", "PBEsol relaxation of a clean slab, 2 runs (96 atoms): 50 to 308 s each on 16 vCPUs (AMD EPYC).", "search for sites and paths on the learned potential PET-OMat-S v1.0.0 (97 atoms): 106 s on 8 vCPUs (AMD EPYC).", "PBEsol single points that steer the search in the DFT code, 3 runs (97 atoms): 19 to 36 s each on one H100.", "search for sites and paths on the learned potential PET-OMat-S v1.0.0, corrected to the DFT points so far, 2 runs (97 atoms): 122 to 193 s each on 8 vCPUs (AMD EPYC, Intel Xeon).", "PBEsol points that settle a minimum, and its search for lower states, in the DFT code, 2 runs (97 atoms): 37 to 45 s each on one H100.", "PBEsol points that settle a saddle, and its search for lower states, in the DFT code, 2 runs (97 atoms): 48 to 78 s each on one H100.", "PBEsol single point of a clean slab, with the search for lower states, in the DFT code (96 atoms): 554 s on 16 vCPUs (Intel Xeon).", "PBEsol states of a free atom in the DFT code (1 atoms): 26 s on 8 vCPUs (AMD EPYC).", "PBEsol single points for the adatom's vibrations in the DFT code, 2 runs (97 atoms): 37 to 42 s each on one H100.", "r²SCAN+rVV10 single point of a clean slab, with the search for lower states, in the DFT code (96 atoms): 950 s on 16 vCPUs (AMD EPYC).", "r²SCAN+rVV10 states of a free atom in the DFT code (1 atoms): 152 s on 8 vCPUs (AMD EPYC).", "r²SCAN+rVV10 points that settle a minimum, and its search for lower states, in the DFT code (97 atoms): 86 s on one H100.", "r²SCAN+rVV10 points that settle a saddle, and its search for lower states, in the DFT code, 2 runs (97 atoms): 97 to 98 s each on one H100.", "RPBE relaxation of a bulk metal in the DFT code (1 atoms): 6 s on 8 vCPUs (AMD EPYC).", "RPBE relaxation of a clean slab, 2 runs (96 atoms): 47 to 335 s each on 16 vCPUs (AMD EPYC).", "RPBE single point of a clean slab, with the search for lower states, in the DFT code (96 atoms): 633 s on 16 vCPUs (AMD EPYC).", "RPBE states of a free atom in the DFT code (1 atoms): 30 s on 8 vCPUs (AMD EPYC).", "RPBE points that settle a minimum, and its search for lower states, in the DFT code (97 atoms): 49 s on one H100.", "RPBE points that settle a saddle, and its search for lower states, in the DFT code, 2 runs (97 atoms): 45 to 60 s each on one H100."]}